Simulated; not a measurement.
{"step": "CH3* → CH2* + H*", "covered_by": "CH3*, 9 in the cell, or 8.2 a nm²", "face": "Ir(211)", "about": "Part of a network of reactions for the thermal atomic layer deposition of Ir on itself. The slab was cut from the crystal at rev-vdW-DF2's lattice (a = 3.859 Å), and is 8.5 Å thick, with its lowest 50% of atoms held. It has (111) terraces three atoms wide, between (100) steps. In rev-vdW-DF2's tests of this slab with Cl, CO and an adatom, a finer k-mesh than the energies' moved an energy of adsorption by up to 0.008 eV (0.4%), a wider cell (where the site was the same) by 0.009 eV (0.5%), and more held layers by 0.02 eV (1.2%), where the percentages are of those energies' mean size.", "method": "Plane-wave PAW DFT in our DFT code. rev-vdW-DF2 made the structures and vibrations, from starts that learned potentials proposed, and r²SCAN+rVV10, optB88-vdW and RPBE are single points on those structures. optB88-vdW is close kin to rev-vdW-DF2, so their agreement shows little. RPBE has no dispersion, so it binds large fragments too weakly, to the slab and to each other. A star marks what is adsorbed. Energies are electronic, with no zero-point energy unless they say so. PET-MAD ran with D3 dispersion. The slab is Ir72, with its lowest 36 atoms held, in a cell of 1.09 nm² by 25 Å, with a dipole correction. Its k-mesh is 2×2 shifted for structures and 3×3 shifted for energies, which are extrapolated from a Gaussian smearing of 0.2 eV. Each energy had a search for lower electronic states. rev-vdW-DF2's also tested for a magnet, and the other methods have spin only where it found one. In a bond or a structure the slab's atoms are marked (s) and the layer's (l), and z is from the slab's highest atom under the layer alone. Atoms count as bonded within 1.22 times the sum of their covalent radii plus 0.1 Å, and hollows of different stacking aren't told apart. Wavenumbers are with the slab held still, so by the reduced mass the stretch of a bond to one of its atoms is too low, by up to about half where that atom is much the lighter. The layer is held still too, so the stretch of a heavy atom's bond to one of its light atoms can be several times too low. The layer's copies are spectators, and whatever the equation names is added to them. Every structure has that same count, which stay whole on the slab but are arranged anew, and its energy is taken against the layer alone, as its own search arranged it, which needn't be the lowest way. What is added can squeeze the spectators into the rest of a small cell, which can cost more than on a wide face at this coverage. Only a metal atom that is added, bare or in a complex, may bond to spectators, and not if one of its ligands is their like. Any other bond to one counts as another species, and so as another step. Whether such a layer would form, or last at a process's temperature, isn't tested here. Each reactant and product is at its lowest found, in a cell of its own with the whole layer.", "the_layer_alone_in_rev-vdW-DF2": {"copies_by_their_bonds": {"C to 1 Ir": 9}}, "search": "The learned potential PET-MAD began 18 scans and 40 guesses with the bonds half made, tried tops in 64 further arrangements of the spectators, and refined the lowest. DFT tried 3 of its lowest paths, and a lower one may exist. Moves between sites, of the spectators too, are taken to be faster than the step.", "known_errors": ["Against 15 barriers of small molecules on Ru, Rh, Ir and NiAl, derived from measurements (three are those of functionals that match molecular beams, one of them RPBE), the mean absolute error was 0.41 eV (46% of the mean size) in rev-vdW-DF2, 0.50 (55%) in r²SCAN+rVV10, 0.35 (39%) in optB88-vdW and 0.16 (18%) in RPBE. On average rev-vdW-DF2 put the 7 from the gas 0.56 eV (77%) too low, the 5 splittings on the surface 0.29 eV (31%) too low and the 3 recombinations 0.28 eV (22%) too high. In rev-vdW-DF2, 29 differences between them of over 0.2 eV (0.87 on average) were 58% off, and 86% had the right sign. So rev-vdW-DF2 missed our pass mark (0.2 eV and 25%, with differences under 50% off and 85% right in sign). RPBE met it. Trends between faces are barely tested. No measured case had a halogen, a precursor or a large ligand, or was on Mo or a silicide.", "That check is of clean faces. Among spectators only two values were checked, water's binding among O on Ru and CO's barrier to burning among O on Rh (with 0.44 of a layer, against the measured 0.5), and the mean absolute error was 0.18 eV (20% of the mean size) in rev-vdW-DF2, 0.33 (37%) in r²SCAN+rVV10, 0.18 (21%) in optB88-vdW and 0.27 (30%) in RPBE. These are too few for a pass.", "A lower arrangement may exist. A fragment that is no step's reactant has seldom had such a start.", "Of 161 random states and tops on covered faces, a search twice as long from another seed found one lower by over 0.1 eV for 29 (18%), by 1.12 eV at most, and only a higher one for 25. It found one for 1 of the 2 that had none.", "In 14 random cases with no spin in the narrower cells, VASP's r²SCAN+rVV10 gave the saddles' heights over their two ends within 0.008 eV of this program's on average (1.0% of their mean size), and 0.04 eV at worst."], "outcome": "The top is a saddle that was converged on DFT's forces, with a negative curvature along its mode. DFT relaxations from its two sides gave the structures before and after it. Those could stop at 0.05 eV/Å, so either may be a shelf and no true minimum.", "top_above_the_reactants_eV": {"covered": {"rev-vdW-DF2": 0.53, "r²SCAN+rVV10": 0.46, "optB88-vdW": 0.64, "RPBE": 0.64, "range": "0.18 eV, 32% of their mean size (0.18 eV without RPBE)"}, "clean": {"rev-vdW-DF2": 0.16, "r²SCAN+rVV10": 0.15, "optB88-vdW": 0.18, "RPBE": 0.17}}, "top_above_the_products_eV": {"covered": {"rev-vdW-DF2": 0.64, "r²SCAN+rVV10": 0.74, "optB88-vdW": 0.6, "RPBE": 0.56, "range": "0.18 eV, 28% of their mean size (0.14 eV without RPBE)"}, "clean": {"rev-vdW-DF2": 0.6, "r²SCAN+rVV10": 0.63, "optB88-vdW": 0.6, "RPBE": 0.57}}, "reaction_energy_eV": {"covered": {"rev-vdW-DF2": -0.12, "r²SCAN+rVV10": -0.27, "optB88-vdW": 0.04, "RPBE": 0.08, "range": "0.35 eV, 275% of their mean size (0.31 eV without RPBE)", "signs": "differ"}, "clean": {"rev-vdW-DF2": -0.44, "r²SCAN+rVV10": -0.48, "optB88-vdW": -0.43, "RPBE": -0.4}}, "rise_of_the_top_from_the_clean_face_eV": {"rev-vdW-DF2": 1.62, "r²SCAN+rVV10": 1.66, "optB88-vdW": 1.67, "RPBE": 2.17, "range": "0.55 eV, 31% of their mean size (0.05 eV without RPBE)", "signs": "agree"}, "rates": {"about": "By transition-state theory, at kT/h over the highest in free energy of the top and the two sides, with no tunnelling, diffusion or count of equivalent paths. Where two fragments meet, a constant is per site, and is to be multiplied by both coverages. The adsorbate's atoms vibrate harmonically on a rigid slab, with imaginary modes and those under 50 cm⁻¹ raised to that, which understates the entropy of what is loosely bound. They leave out the layer's own vibrations and the entropy of its arrangements.", "°C": [200, 300, 400], "forward": {"rev-vdW-DF2_zero_point_change_to_the_top_eV": -0.12, "rev-vdW-DF2_prefactor_over_the_top_at_300_°C_per_s": "5.9e+12", "log10_rate_constant_per_s": {"rev-vdW-DF2": [8.3, 9.1, 9.7], "r²SCAN+rVV10": [9.0, 9.7, 10.2], "optB88-vdW": [7.2, 8.2, 8.9], "RPBE": [7.1, 8.2, 8.9], "range": [1.9, 1.5, 1.3], "range_without_RPBE": [1.8, 1.5, 1.3]}}, "backward": {"rev-vdW-DF2_zero_point_change_to_the_top_eV": 0.01, "rev-vdW-DF2_prefactor_over_the_top_at_300_°C_per_s": "1.0e+13", "log10_rate_constant_per_s": {"rev-vdW-DF2": [6.0, 7.3, 8.1], "r²SCAN+rVV10": [5.0, 6.4, 7.5], "optB88-vdW": [6.5, 7.6, 8.5], "RPBE": [6.9, 8.0, 8.8], "range": [1.9, 1.6, 1.3], "range_without_RPBE": [1.5, 1.2, 1.0]}}}, "in_rev-vdW-DF2": {"apart": {"CH3*": "C to 1 Ir", "CH2*": "C to 2 Ir", "H*": "H to 2 Ir"}, "along_the_path": {"before": {"eV_against_the_top_on_the_structures_mesh": -0.09, "parting_C1–H4_Å": 1.19, "bonded": "C to 2 Ir; H to 1 Ir"}, "top": {"eV_against_the_top_on_the_structures_mesh": 0.0, "parting_C1–H4_Å": 1.46, "bonded": "C to 2 Ir; H to 1 Ir"}, "after": {"eV_against_the_top_on_the_structures_mesh": -0.49, "parting_C1–H4_Å": 2.43, "bonded": "C to 2 Ir; H to 1 Ir"}}, "at_the_top": {"bonds_to_the_slab_Å": {"C1–Ir(s)": [2.11, 2.14], "H4–Ir(s)": [1.67]}, "own_bonds_Å": {"C1–H2": 1.1, "C1–H3": 1.1}, "bader_charge_e": -0.13, "bader_charges_e": {"C1": -0.23, "H2": 0.05, "H3": 0.05, "H4": 0.01}, "work_function_eV": {"the_layer_alone": 4.86, "with_it": 4.78}, "wavenumbers_cm-1": "766i 219 323 532 599 738 1023 1059 1346 1883 2981 3057", "to_the_nearest_spectators_Å": ["H4–H(l) 2.09", "H4–H(l) 2.10", "H2–H(l) 2.13"], "structure_Å": "C1 0.00 0.00 0.74; H2 -0.47 0.85 1.24; H3 0.94 -0.29 1.22; H4 -0.80 -1.00 1.43; Ir(s) 0.20 0.26 -1.35; Ir(s) -1.25 -1.52 -0.10; H(l) -2.61 -0.67 2.42; H(l) -0.19 -2.75 2.41; H(l) -0.70 2.96 1.40"}}, "run_times": ["a search for a fragment's layers with the learned potential PET-MAD (136 atoms): 8,563 s on 16 vCPUs (AMD EPYC).", "anneals by molecular dynamics, and relaxations with a learned potential, and not DFT (108 atoms): 134 s on one shared H100.", "relaxations with a learned potential, and not DFT (108 atoms): 1 s on one shared H100.", "rev-vdW-DF2 relaxation of a slab in our DFT code, 4 runs (108 atoms): 175 to 249 s each on 16 vCPUs (AMD EPYC).", "rev-vdW-DF2 single point on a slab in our DFT code, with a search for lower electronic states, 3 runs (108 to 112 atoms): 40 to 350 s each on 16 vCPUs (AMD EPYC).", "a search for a fragment's poses with the learned potential PET-MAD (76 atoms): 138 s on 16 vCPUs (Intel Xeon).", "a search for a step's saddles with the learned potential PET-MAD, 2 runs (76 to 112 atoms): 1,129 to 1,513 s each on 16 vCPUs (AMD EPYC).", "a search for a fragment's poses among spectators with the learned potential PET-MAD (112 atoms): 391 s on 16 vCPUs (Intel Xeon).", "rev-vdW-DF2 search for a saddle and its ends in our DFT code, with the learned potential PET-MAD choosing the steps (112 atoms): 872 s on 16 vCPUs (AMD EPYC).", "r²SCAN+rVV10 single point on a slab in our DFT code, with a search for lower electronic states, 2 runs (108 to 112 atoms): 154 to 185 s each on 16 vCPUs (AMD EPYC).", "optB88-vdW single point on a slab in our DFT code, with a search for lower electronic states, 2 runs (108 to 112 atoms): 65 to 93 s each on 16 vCPUs (AMD EPYC, Intel Xeon).", "RPBE single point on a slab in our DFT code, with a search for lower electronic states, 2 runs (108 to 112 atoms): 44 to 76 s each on 16 vCPUs (AMD EPYC, Intel Xeon).", "rev-vdW-DF2 force constants of an adsorbate by finite differences in our DFT code (112 atoms): 494 s on 16 vCPUs (AMD EPYC)."]}